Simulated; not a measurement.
{"formula": "Fe4Ni15Zn", "space_group": "P4/mmm", "property": "Bader charges", "method": {"name": "r²SCAN, with Bader's analysis of the density", "program": "our DFT code", "known_error": "In our tests on over 100 crystals, our DFT code's and VASP's mean charges of an element differed by 0.01 e in the median, and by about 0.3 e at most, in perchlorates, where our DFT code's match a calculation with all the electrons."}, "notes": ["Sites are numbered by element in the order of the structure's list, and are given only where an element's atoms differ by 0.05 e or more.", "A Bader charge is not an oxidation state: in a salt it's usually smaller, and in an alloy it also counts how the atoms share the space.", "Our own script averages the atoms' charges, and gives any maximum of the density on a bond between two like atoms of a non-metal or metalloid to those atoms.", "Electrons between the atoms, as in an electride, count as an atom's unless the density has a maximum there.", "The remaining notes are on the crystal's structure and ground state.", "r²SCAN can give a metal moments that are too large, or that the real one lacks, and can choose the wrong order."], "values": {"mean_charges_e": {"Fe": 0.52, "Ni": -0.16, "Zn": 0.31}, "charges_of_unlike_sites_e": {"Ni1": -0.11, "Ni2": -0.17, "Ni3": -0.17, "Ni4": -0.17, "Ni5": -0.14, "Ni6": -0.17}, "mean_basin_volumes_Å3": {"Fe": 10.1, "Ni": 11.1, "Zn": 10.5}}, "structure": {"cell": {"a": 3.519, "c": 17.544}, "sites": [["Fe", "2g", 0, 0, 0.199], ["Fe", "2g", 0, 0, 0.3998], ["Ni", "1c", 0.5, 0.5, 0], ["Ni", "2e", 0, 0.5, 0.5], ["Ni", "2h", 0.5, 0.5, 0.2013], ["Ni", "2h", 0.5, 0.5, 0.4003], ["Ni", "4i", 0, 0.5, 0.102], ["Ni", "4i", 0, 0.5, 0.3004], ["Zn", "1a", 0, 0, 0]], "relaxed_in": "r²SCAN", "starting_structure": "a calculated one from the Alexandria database"}, "ground_state": {"method": "r²SCAN", "program": "our DFT code", "energy_above_hull_meV_per_atom": 0, "magnetic_order": "ferromagnetic"}, "run_times": {"this_property": ["Our DFT code, r²SCAN single point with Bader charges (20 atoms, 968 k-points, spin-polarised): 4.1 min on 16 vCPUs (Intel Xeon)."]}}